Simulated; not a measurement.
{"formula": "Ba3Lu4O9", "space_group": "R3", "property": "point defect", "of": {"defect": "interstitial H"}, "method": {"name": "r²SCAN supercell at one k-point, searched from several starting structures in PBEsol, relaxed in VASP, given its energies by single points in our DFT code, corrected for its size, and set against HSE06's band edges, with VASP's changes of energy in a larger supercell of 176 atoms", "program": "VASP 6.6.1 for the supercells' structures, with our DFT code for their energies, our DFT code for the band edges and the permittivity, and pydefect 0.10.1 for the correction", "known_error": "Hydrogen's levels were 0.07 eV from measured ones on average in eight semiconductors, though in wide gaps it came out deep where a shallow state is also seen; formation energies were 0.5 eV off for Schottky and Frenkel pairs, nearly all in halides, and a like calculation of neutral oxygen vacancies was 0.8 eV off; those tests had no larger supercell. All those tests but the oxygen vacancies' had VASP's energies for the supercells, and not our DFT code's. The cells weren't relaxed again in our DFT code, which would usually change the energies only slightly."}, "notes": ["Charges from +1 to −1 were calculated, in a supercell of 64 atoms whose images lie 10.8 Å apart. There, at one mean-value k-point, away from Γ, VASP relaxed 33 defect structures with PBEsol, and then, with r²SCAN, the best at each charge that the defect held. A relaxation stops, often at its first step in the second functional, once it is predicted to gain under 4 meV more in the first or 8 meV in the second, and that gain is counted. One that runs out of steps may have up to 50 meV left. The size correction (after Kumagai and Oba) uses a static permittivity of 19 to 45 by axis.", "Only its likeliest places were calculated, so a lower one may have been missed. Only the nearest neighbours are listed, so longer bonds may be left out. HSE06 often makes so wide a gap too narrow, by a few tenths of an eV or, in the widest, by over 2 eV, so levels may lie further from one edge or both than is given, and one just inside the true gap may be missed. The edges' error also passes into the formation energies of charged states, and of those with a shallow or localised carrier.", "The remaining notes are on the crystal's structure and ground state.", "The gap in r²SCAN is typically 20 to 30% too narrow, by our tests."], "values": {"host_band_gap_eV": 5.0, "stable_charges": [1, -1], "transition_levels": [{"charges": "+1/-1", "above_valence_band_eV": 2.98, "below_conduction_band_eV": 2.01}], "formation_energy_with_fermi_level_at_valence_band_top_eV": {"+1": -1.6, "-1": 4.37}, "formation_energy_with_fermi_level_in_mid_gap_eV": 0.9, "growth_for_these_energies": {"favours_the_defect": "most", "chemical_potentials_from_elements_at_0_K_eV": {"H": -0.71}, "in_equilibrium_with": ["H₂ gas at 1000 K and 1 bar"]}}, "structure": {"cell": {"a": 5.999, "c": 24.866}, "sites": [["Ba", "3a", 0, 0, 0], ["Ba", "3a", 0, 0, 0.1617], ["Ba", "3a", 0, 0, 0.5829], ["Lu", "3a", 0, 0, 0.2987], ["Lu", "3a", 0, 0, 0.4233], ["Lu", "3a", 0, 0, 0.7373], ["Lu", "3a", 0, 0, 0.8623], ["O", "9b", 0.0009, 0.5412, 0.5808], ["O", "9b", 0.0137, 0.443, 0.0247], ["O", "9b", 0.1134, 0.7646, 0.4683]], "relaxed_in": "r²SCAN", "starting_structure": "a calculated one from the Materials Project"}, "ground_state": {"method": "r²SCAN", "program": "our DFT code", "energy_above_hull_meV_per_atom": 0, "magnetic_order": "none"}, "notes_on_the_results": {"notes": ["Aligned by the mean electrostatic potential, HSE06's valence-band top lies 0.93 eV below r²SCAN's, and its conduction-band bottom 0.14 eV above r²SCAN's, whose gap is 3.92 eV with the supercell's settings. Unless it is said below, a deep level stays put while those edges move, so its depth changes by that edge's shift.", "The formation energies and levels are from single points in our DFT code with r²SCAN, at the same k-point, on the structures that VASP relaxed: the perfect cell's and the defect's at charges of +1, 0 and −1. The elements' energies are our DFT code's too, as the chemical potentials are. The structures, the spins, the orbitals that decide which states count and the changes in the larger supercell are VASP's. So are r²SCAN's own gap and band edges above.", "With r²SCAN, VASP also relaxed the states that are stable or nearly so in a larger supercell, of 176 atoms whose images lie 15.0 Å apart, and corrected them likewise. That changed their energies by −0.02 eV at +1, −0.01 eV at 0 and −0.02 eV at −1. The results include those changes, while the structures and any other state's energy are the first cell's. Counting from the valence-band top, the first cell alone gave (+1/−1) at 2.98 eV.", "The level (+1/−1) takes more than one electron at once (negative U), and there the charge 0 lies 1.35 eV higher.", "At a charge of +1, it has 1 O at 0.99 Å. At a charge of −1, it has 2 Lu at 2.30 Å, 3 O at 2.44 to 2.78 Å and 2 Ba at 2.46 Å.", "With the Fermi level at the valence-band top, the formation energy is 2.73 eV at a charge of 0. By these runs that charge is never stable.", "H₂ is taken as no richer than at 1000 K and 1 bar, and all else is at 0 K. Steam and hydrogen's other gaseous compounds are counted only as solids at 0 K, so in a crystal that hydrogen reduces easily the true formation energy is higher. With the Fermi level less than 1.60 eV above the valence-band top, or less than 0.63 eV below the conduction-band bottom, its energy is below zero, so it would form until it had pushed the Fermi level back."]}, "run_times": {"this_property": ["Our DFT code, r²SCAN single point, 5 runs: from 20 s (16 atoms, 49 k-points) to 2.1 min (65 atoms, 1 k-point, spin-polarised) on 4 vCPUs (Intel Xeon), summing to 5.6 min.", "Our DFT code, HSE06 single point with band energies (16 atoms, 25 k-points, bands at 5 k-points): 68 s on 16 vCPUs (AMD EPYC).", "Our DFT code, r²SCAN single point with band energies (16 atoms, 81 k-points, bands at 4 k-points): 38 s on 4 vCPUs (Intel Xeon Platinum 8175M).", "Our DFT code, r²SCAN DFPT Γ-point phonons, permittivity and Born charges with their ground state (16 atoms, 49 k-points, further k-points of its own for the field's response): 44 s on 16 vCPUs (AMD EPYC).", "pydefect, finite-size charge corrections, 38 runs: 2 to 4 s each on 4 vCPUs, summing to 81 s.", "Its runs, timed or not, include those on the perfect crystal, and any on an element, but not those behind its hull of competing phases."]}}